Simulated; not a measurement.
{"molecule": "NHBr2", "what": "The cross section and rate for the ionisation of dibromoamine by electrons, with its polarisability, in the gas", "formula": "HBr2N", "about": "Each species is calculated as one molecule in vacuum, in its lowest form found. Molecules are chosen to fill series, and some have never been made.", "series": ["The ions of MHBr2, in the gas", "The ions of NBr2X, in the gas", "The ions of NHX2, in the gas", "The ions of NH₃₋ₙBrₙ, in the gas", "The ions of NHBrₙ, in the gas"], "method": {"structure": "The lowest form found of the neutral, a singlet, from starts that the learned potential OrbMol-v2 proposed. It was relaxed in ωB97X-D3(BJ), in PySCF.", "cross_section": "The binary-encounter-Bethe (BEB) model of Kim and Rudd (Phys. Rev. A 50, 3954), a formula with no fitted constant, on the binding and kinetic energies of Hartree–Fock orbitals from PySCF 2.15.1. Those are in def2-TZVP. The level with the largest share (94%) of the orbital that ωB97X-D3(BJ)'s ion lacks is moved to ωB97M-V's vertical ionisation energy, as is any that lies above that, and the others keep Hartree–Fock's energies, which are often too deep. The rates depend strongly on those levels, so they're rougher than the peak. It's the total over all the ions that a collision gives, but leaves out excitation followed by autoionisation. Orbitals of like energies are listed together. Atoms beyond Ne have that basis uncontracted, and SBKJC core potentials, after Huo and Kim (Chem. Phys. Lett. 319, 576). Ionisation from those cores is left out.", "on_G₀W₀'s_levels": "The same sum, on ωB97X-D3(BJ)'s orbitals in that basis, with their binding energies from PySCF's G₀W₀ (density-fitted, by analytic continuation), and with no level moved. Each estimates a band of the photoelectron spectrum, without spin–orbit coupling, though beyond about 20 eV a real band often breaks up into satellites. Levels that DFT puts deeper than 40 eV only keep DFT's energies, and are marked so. A level's make-up is Löwdin's, in the free atoms' orbitals.", "dipole_and_polarisability": "ωB97M-V without its VV10 term, in PySCF, with all electrons in x2c-TZVPPall and diffuse functions. The polarisability is the electronic part alone, from the dipole in small static fields."}, "checks_against_measurements": ["On 13 measured peak cross sections of main-group molecules (etchants, CO2 and halides of Si, Ga, Ge and Sn), BEB on Hartree–Fock's levels is off by a mean of 1.54 Å² (20.6%), and it misses the limits that were set beforehand (20% in values, 50% in their differences, and 85% of those with the right sign). Its mean signed error is -9.8%, and its largest is 3.71 Å². Its differences between related molecules are 38% off, and 10 of the 11 that are clearly not zero have the right sign. On those 13, BEB on G₀W₀'s levels is off by 22.7%, and misses the limits too. On 7 more (alcohols, oxides of nitrogen and C2H2), which are too few to judge, the two are off by 12.5% and 20.6%, or 16.1% and 19.5% with a rough value for SiMe4.", "The rates, and the cross sections away from the peak, aren't checked.", "On 240 measured photoelectron bands up to 20 eV, of 50 small closed-shell molecules with no metal (matched in order), G₀W₀ is off by a mean of 0.24 eV (1.6%) and at most 1.0 eV, which passes the limit of 3% that was set beforehand. On 58 measured first bands of closed shells, many with heavy atoms, G₀W₀ is off by a mean of 0.15 eV (1.3%) and at most 0.5 eV, which passes the limit of 3% that was set beforehand. Radicals' aren't checked.", "On 16 measured polarisabilities (of hydrides, halides, three metallocenes and OsO4), ωB97M-V is off by a mean of 0.31 Å³ (3.6%), which passes the limit of 6% that was set beforehand, as do its trends. Its mean signed error is -2.2%, and its largest is 0.93 Å³. Its differences between related molecules are 11% off, and 23 of the 23 that are clearly not zero have the right sign."], "vertical_ionisation_energy_eV": {"ωB97M-V": 9.85, "PBE0-D3(BJ)": 9.68, "r²SCAN-D4": 9.54, "B2GP-PLYP-D3(BJ)": 9.83, "CCSD(T)": 9.89}, "Hartree–Fock_orbitals_[binding_eV,kinetic_eV,electrons]": [[10.6, 30.3, 2, "moved to the ionisation energy"], [11.2, 20.6, 2], [11.9, 18.8, 2], [12.0, 21.1, 2], [15.1, 29.5, 2], [15.6, 28.7, 2], [18.1, 34.2, 2], [26.0, 28.7, 2], [28.6, 15.2, 2], [33.9, 36.7, 2], [426.6, 602.3, 2]], "BEB_cross_section_Å²": {"10 eV": 0.0205, "12 eV": 0.428, "15 eV": 1.87, "20 eV": 4.26, "30 eV": 7.28, "50 eV": 9.56, "70 eV": 9.88, "100 eV": 9.4, "200 eV": 7.22, "500 eV": 4.12, "1000 eV": 2.47}, "its_peak": {"eV": 67, "Å²": 9.89}, "BEB_rate_coefficient_for_Maxwellian_electrons_m³_per_s": {"kT = 2 eV": {"value": 2.9e-16, "with_the_methods'_highest_and_lowest_ionisation_energies": [2.8e-16, 3.2e-16]}, "kT = 3 eV": {"value": 2.4e-15, "with_the_methods'_highest_and_lowest_ionisation_energies": [2.4e-15, 2.5e-15]}, "kT = 5 eV": {"value": 1.5e-14, "with_the_methods'_highest_and_lowest_ionisation_energies": [1.5e-14, 1.6e-14]}, "kT = 10 eV": {"value": 7.5e-14, "with_the_methods'_highest_and_lowest_ionisation_energies": [7.4e-14, 7.6e-14]}}, "on_G₀W₀'s_levels": {"G₀W₀_levels_[binding_eV,kinetic_eV,electrons,make-up]": [[10.0, 33.4, 2, "63% Br 4p, 31% N 2p"], [10.8, 20.6, 2, "99% Br 4p"], [11.4, 19.0, 2, "100% Br 4p"], [11.5, 21.3, 2, "93% Br 4p"], [13.8, 28.9, 2, "48% Br 4p, 46% N 2p"], [15.1, 30.1, 2, "51% Br 4p, 40% N 2p"], [16.7, 33.4, 2, "52% N 2p, 25% Br 4p"], [23.0, 31.1, 2, "59% Br 4s"], [25.0, 15.6, 2, "86% Br 4s"], [29.1, 35.3, 2, "46% N 2s, 32% Br 4s"], [395.0, 601.6, 2, "100% N 1s", "DFT's"]], "BEB_cross_section_Å²": {"10 eV": 0.00557, "12 eV": 0.577, "15 eV": 2.17, "20 eV": 4.77, "30 eV": 8.03, "50 eV": 10.4, "70 eV": 10.7, "100 eV": 10.2, "200 eV": 7.74, "500 eV": 4.4, "1000 eV": 2.63}, "its_peak": {"eV": 66, "Å²": 10.7}, "BEB_rate_coefficient_for_Maxwellian_electrons_m³_per_s": {"kT = 2 eV": 3.3e-16, "kT = 3 eV": 2.7e-15, "kT = 5 eV": 1.7e-14, "kT = 10 eV": 8.3e-14}, "agreement": "Its first level, at 9.96 eV, is 1% above ωB97M-V's vertical ionisation energy without its spin–orbit shift. Its peak is 9% above that on Hartree–Fock's levels, and its rate at kT = 3 eV is 14% above theirs."}, "in_ωB97M-V": {"dipole_moment_D": 1.16, "mean_polarisability_Å³": 8.32}, "atoms_in_ωB97X-D3(BJ)_Å": "N 0.000 0.000 0.000; H 0.825 -0.494 -0.337; Br 0.584 1.786 0.086; Br -0.242 -0.710 1.725", "run_times": ["ωB97X-D3(BJ) relaxations of a neutral species, with its vibrations, and its single points in four functionals and with spin–orbit coupling, and its ions at that structure, its Hartree–Fock orbitals and its dipole in small fields, in PySCF (4 atoms): 198 s on 4 vCPUs (AMD EPYC).", "ωB97X-D3(BJ) single points of a neutral and its cation, with the neutral's Hartree–Fock orbitals and G0W0 levels, in PySCF (4 atoms): 28 s on 4 vCPUs (AMD EPYC)."]}